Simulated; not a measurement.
{"formula": "PdCl2", "space_group": "Pnnm", "property": "effective masses", "method": {"name": "r²SCAN+rVV10 without spin–orbit coupling or phonons, as the bare bands' conductivity masses, averaged over each edge's carriers at 300 K", "program": "The DFT code and BoltzTraP2 26.3.1"}, "notes": ["A carrier's mass is the harmonic mean over directions.", "The distance to the next band is the least at one k-point, among the states within 0.1 eV of the edge.", "Coordinates of k are in the reciprocal axes of the conventional cell.", "The remaining notes are on the crystal's structure and ground state.", "A real form can lie above another if it is made at high pressure or temperature. DFT can also misrank two forms, as r²SCAN puts rutile above anatase, and hcp Co above bcc."], "caution": "Some of these results are doubtful; see the notes after them.", "structure": {"cell": {"a": 3.675, "b": 10.851, "c": 3.374}, "sites": [["Pd", "2a", 0, 0, 0], ["Cl", "4g", 0.3325, 0.3654, 0]], "relaxed_in": "r²SCAN+rVV10", "starting_structure": "a measured one from the Crystallography Open Database"}, "values": {"electron_mass_mₑ": 0.92, "electron_masses_by_direction_mₑ": {"along c": 0.46, "along b": 1.1, "along a": 6.4}, "electron_density_of_states_mass_mₑ": 2.2, "effective_density_of_conduction_states_at_300_K_per_cm3": 8e+19, "conduction_bottom_at": "near k = (0, 0, 0.27)", "distance_to_the_next_conduction_band_eV": 0.33, "hole_mass_mₑ": 2.3, "hole_masses_by_direction_mₑ": {"along c": 1.7, "along a": 2.3, "along b": 3.9}, "hole_density_of_states_mass_mₑ": 3.3, "effective_density_of_valence_states_at_300_K_per_cm3": 1.5e+20, "valence_top_at": "Γ", "distance_to_the_next_valence_band_eV": 0.0}, "ground_state": {"method": "r²SCAN+rVV10", "program": "dft", "energy_above_hull_meV_per_atom": 36, "magnetic_order": "none"}, "notes_on_the_results": {"notes": ["The gap of these bands, 0.97 eV, is well under HSE06's with spin–orbit coupling, 2.33, so their edges may be other states than the real ones, or have other shapes.", "The remaining notes are on the crystal's structure and ground state.", "The crystal lies 36 meV per atom above another structure of this formula, one from the Materials Project in space group P2_1/c.", "In our tests on compounds of Rh, Ir, Pd, Pt or Au with oxygen or a halogen, so narrow a gap in r²SCAN+rVV10 was typically 45 to 65% narrower than HSE06's, which may itself be too wide."], "on_the_method": {"known_error": "These bands' gap is far from HSE06's, which our tests don't cover, and a light band's mass can then be off by a factor of two or more."}}, "run_times": {"this_property": ["r²SCAN+rVV10 single point with band energies, 2 runs (6 atoms, 72 k-points): 11 s (bands at 1 k-point) and 19 s (bands at 80 k-points) on 4 vCPUs (Intel Xeon).", "r²SCAN+rVV10 single point with band energies, 5 runs (6 atoms, 72 k-points): from 11 s (bands at 286 k-points) to 17 s (bands at 243 k-points) on 16 vCPUs (Intel Xeon), summing to 64 s.", "BoltzTraP2, band interpolation and Boltzmann transport (6 atoms, 6 bands, 823 irreducible k-points): 36 s on 4 vCPUs (Intel Xeon).", "Together these used 21 vCPU-minutes."]}}